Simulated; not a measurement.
{"fragment": "SiH3CH3", "formula": "SiCH6", "covered_by": "Ru*, 16 in the cell, or 16.5 a nm²", "face": "CsCl-type RuSi(110)", "about": "Part of a network of reactions for the thermal atomic layer deposition of RuSi on itself. The slab was cut from the crystal at rev-vdW-DF2's lattice (a = 2.931 Å), and is 6.3 Å thick, with its lowest 50% of atoms held and Ru and Si outermost. In rev-vdW-DF2 it had the lowest surface energy of 8 endings of 5 low-index faces that aren't polar, each in its smallest cell, at chemical potentials midway between those of the film's equilibria with its two neighbouring solids. In rev-vdW-DF2's tests of this slab with Cl, CO and an adatom, a finer k-mesh than the energies' moved an energy of adsorption by up to 0.03 eV (1.5%), a wider cell (where the site was the same) by 0.02 eV (1.1%), and more held layers by 0.04 eV (2.2%), where the percentages are of those energies' mean size. The film is taken to be this form of the crystal, though it may grow in another, or be amorphous.", "method": "Plane-wave PAW DFT in our DFT code. rev-vdW-DF2 made the structures and vibrations, from starts that learned potentials proposed, and r²SCAN+rVV10, optB88-vdW and RPBE are single points on those structures. optB88-vdW is close kin to rev-vdW-DF2, so their agreement shows little. RPBE has no dispersion, so it binds large fragments too weakly, to the slab and to each other. A star marks what is adsorbed. Energies are electronic, with no zero-point energy unless they say so. PET-MAD ran with D3 dispersion. The slab is Ru32Si32, with its lowest 32 atoms held, in a cell of 0.97 nm² by 27.5 Å, with a dipole correction. Its k-mesh is 2×2 shifted for structures and 3×3 for energies, which are extrapolated from a Gaussian smearing of 0.2 eV. Each energy had a search for lower electronic states. rev-vdW-DF2's also tested for a magnet, and the other methods have spin only where it found one. But r²SCAN+rVV10, which favours magnets, was tried with spin on this layer in any case. In a bond or a structure the slab's atoms are marked (s) and the layer's (l), and z is from the slab's highest atom under the layer alone. Atoms count as bonded within 1.22 times the sum of their covalent radii plus 0.1 Å, and hollows of different stacking aren't told apart. The layer serves as the surface. Its atoms stay near their places in the lowest arrangement found in which all touch the slab, and none of the slab's moves by over about 1.8 Å. Each energy is taken against that layer alone. Whatever the equation names is added to the whole layer. Whether such a layer would form, or last at a process's temperature, isn't tested here.", "the_layer_alone_in_rev-vdW-DF2": {"copies_by_their_bonds": {"Ru to 2 Ru and 2 Si": 8, "Ru to 2 Ru": 8}, "contacts_of_bonding_length_between_copies": {"Ru–Ru": 44}}, "known_errors": ["Against 9 binding energies of H, O and small molecules on Ru, Rh and Ir, derived from measurements, the mean absolute error was 0.33 eV (29% of the mean size) in rev-vdW-DF2, 0.49 (43%) in r²SCAN+rVV10, 0.33 (29%) in optB88-vdW and 0.29 (25%) in RPBE. In rev-vdW-DF2, all of them were too strong. RPBE's error is mostly that of NH₃ and two alkanes, which it binds too weakly or not at all. In rev-vdW-DF2, 7 differences between them of over 0.2 eV (0.61 on average) were 25% off, and 100% had the right sign. So rev-vdW-DF2 missed our pass mark (0.2 eV and 25%, with differences under 50% off and 85% right in sign). Trends between faces are barely tested. No measured case had a halogen, a precursor or a large ligand, or was on Mo or a compound.", "That check is of clean faces. Among spectators only two values were checked, water's binding among O on Ru and CO's barrier to burning among O on Rh (with 0.44 of a layer, against the measured 0.5), and the mean absolute error was 0.18 eV (20% of the mean size) in rev-vdW-DF2, 0.33 (37%) in r²SCAN+rVV10, 0.18 (21%) in optB88-vdW and 0.27 (30%) in RPBE. These are too few for a pass.", "A lower arrangement may exist. A fragment that is no step's reactant has seldom had such a start.", "Of 161 random states and tops on covered faces, a search twice as long from another seed found one lower by over 0.1 eV for 29 (18%), by 1.12 eV at most, and only a higher one for 25. It found one for 1 of the 2 that had none.", "In 14 random cases with no spin in the narrower cells, VASP's r²SCAN+rVV10 gave the saddles' heights over their two ends within 0.008 eV of this program's on average (1.0% of their mean size), and 0.04 eV at worst."], "search": "The learned potential PET-MAD relaxed 40 starts. The starts brought the free molecule down onto the layer, so a lower form may lie behind a barrier. Another learned potential relaxed the lowest again, with more starts. DFT relaxed 4 of the proposed structures.", "outcome": "No minimum was found in which it and the layer both stay whole. In rev-vdW-DF2 the lowest of the starts that broke gave SiCH3* + 3 H*.", "run_times": ["a search for a fragment's layers with the learned potential PET-MAD (84 atoms): 1,444 s on 16 vCPUs (AMD EPYC).", "anneals by molecular dynamics, and relaxations with a learned potential, and not DFT (80 atoms): 125 s on one shared H100.", "relaxations with a learned potential, and not DFT, 2 runs (80 to 88 atoms): 1 to 18 s each on one shared H100.", "rev-vdW-DF2 relaxation of a slab in our DFT code, 8 runs (80 to 88 atoms): 184 to 575 s each on 16 vCPUs (AMD EPYC, Intel Xeon).", "rev-vdW-DF2 single point on a slab in our DFT code, with a search for lower electronic states, 3 runs (80 atoms): 50 to 293 s each on 16 vCPUs (AMD EPYC, Intel Xeon).", "a search for a fragment's poses with the learned potential PET-MAD (88 atoms): 202 s on 16 vCPUs (AMD EPYC).", "r²SCAN+rVV10 single point on a slab in our DFT code, with a search for lower electronic states, 2 runs (80 atoms): 472 to 2,840 s each on 16 vCPUs (AMD EPYC, Intel Xeon).", "optB88-vdW single point on a slab in our DFT code, with a search for lower electronic states (80 atoms): 60 s on 16 vCPUs (AMD EPYC).", "RPBE single point on a slab in our DFT code, with a search for lower electronic states (80 atoms): 41 s on 16 vCPUs (AMD EPYC)."]}